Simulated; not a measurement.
{"material": "amorphous Ge₂₆Se₅₂Te₂₂", "nominal_atomic_percent": {"Ge": 26.0, "Se": 52.0, "Te": 22.0}, "how_its_cells_were_made": "A learned potential (a NEP) cooled 6 melts of about 100 atoms (starting temperature 1200 K) at 0.7 K/ps, under 0.3 GPa, and another, PET-MAD, annealed them. VASP, in r²SCAN+rVV10 without spin, then relaxed each glass's atoms and volume at 0 K. The melts were cooled under a load, which was chosen to bring six trial glasses near their measured densities. So fast a quench leaves more disorder than a real glass has, and the composition may really crystallise or unmix.", "cell": "Number 6 of 6. One cell's values scatter about the glass's.", "atoms_in_the_cell": {"Ge": 26, "Se": 52, "Te": 22}, "structure": {"method": "A learned potential's quench, last relaxed in r²SCAN+rVV10 by our DFT code.", "cubic_cell_side_angstrom": 14.697, "positions_angstrom": {"Ge": [[5.8, 13.18, 7.31], [8.57, 2.68, 12.38], [6.18, 5.54, 3.86], [4.02, 0.25, 0.36], [11.22, 4.93, 2.37], [4.6, 10.2, 5.64], [10.66, 14.26, 4.77], [8.53, 4.43, 1.07], [10.04, 10.59, 4.48], [10.71, 11.97, 1.86], [4.83, 13.25, 3.76], [7.13, 1.24, 9.24], [3.33, 3.89, 0.58], [13.6, 10.61, 9.09], [4.06, 7.48, 13.83], [7.63, 8.03, 5.07], [9.58, 11.82, 13.23], [1.92, 2.56, 11.66], [2.18, 0.14, 12.15], [10.84, 9.19, 10.9], [2.29, 3.45, 7.93], [14.67, 0.85, 9.19], [11.47, 2.92, 5.36], [0.85, 10.19, 11.49], [0.08, 7.33, 4.31], [14.16, 5.97, 7.04]], "Se": [[0.7, 9.26, 13.71], [10.2, 14.21, 2.44], [4.17, 3.35, 6.35], [1.35, 5.58, 8.46], [4.45, 5.93, 0.92], [1.76, 0.57, 1.17], [8.85, 14.3, 9.08], [7.61, 4.51, 13.6], [10.96, 5.13, 4.71], [13.73, 11.69, 11.22], [3.05, 11.01, 11.11], [5.04, 0.49, 8.36], [11.64, 11.98, 14.38], [13.0, 14.65, 5.03], [9.49, 1.56, 5.3], [10.32, 2.9, 1.46], [6.35, 7.59, 13.24], [10.16, 11.48, 10.97], [12.2, 10.96, 3.4], [9.63, 6.48, 1.54], [3.4, 8.11, 5.8], [6.71, 13.68, 5.15], [6.5, 7.73, 2.96], [12.05, 5.54, 8.0], [10.23, 3.56, 10.93], [11.58, 9.36, 8.64], [8.42, 9.97, 14.05], [4.88, 2.36, 14.38], [9.96, 8.35, 5.31], [13.05, 1.99, 3.85], [5.72, 13.87, 1.64], [6.9, 3.65, 2.69], [0.93, 1.73, 7.11], [6.56, 1.79, 11.47], [12.32, 8.54, 12.67], [9.33, 7.42, 11.2], [14.41, 2.57, 10.81], [0.01, 5.02, 4.91], [2.67, 3.17, 2.77], [2.87, 14.34, 4.48], [7.17, 5.91, 5.99], [6.8, 9.79, 6.42], [12.61, 14.57, 8.89], [13.99, 8.26, 6.34], [8.03, 13.6, 13.4], [4.57, 10.91, 3.39], [13.4, 5.34, 1.47], [0.46, 8.85, 9.56], [3.84, 11.82, 7.21], [4.08, 13.74, 13.04], [3.53, 3.13, 9.96], [2.3, 8.09, 3.69]], "Te": [[1.12, 12.8, 3.45], [4.14, 8.81, 10.3], [9.59, 0.83, 13.95], [13.32, 7.79, 2.18], [0.85, 10.86, 5.33], [9.94, 12.36, 6.37], [6.43, 9.92, 12.27], [2.97, 9.7, 0.0], [1.38, 4.31, 13.59], [7.42, 12.19, 9.11], [11.71, 4.38, 12.93], [3.53, 5.0, 4.5], [2.84, 6.72, 11.66], [8.48, 10.72, 2.36], [8.06, 3.38, 8.13], [0.33, 14.36, 13.94], [1.81, 13.83, 9.84], [7.76, 7.45, 9.16], [14.06, 12.43, 7.24], [6.52, 5.14, 9.72], [13.15, 6.33, 11.7], [12.12, 2.99, 7.9]]}}, "density": {"method": "The volume that VASP's r²SCAN+rVV10 gave after the learned potential's quench.", "known_error": "It was about 4% under the measured density in 32 chalcogenide glasses and films.", "g_per_cm3": 4.6}, "thermal_conductivity": {"method": "Calculated by the harmonic theory of Allen and Feldman, in r²SCAN+rVV10 without spin, by our plane-wave PAW DFT code. That relaxed the cell's atoms again at its volume, to 0.003 eV/Å, and found its force constants by perturbation theory, at 300 eV and Γ. They were interpolated to 4×4×4 wavevectors, with the long-ranged forces of the Born charges. A mode's diffusivity sums its couplings to the others by the heat flux, and we gave that sum's delta function a Gaussian's standard deviation of 0.35 meV, which is four spacings of the lower half of the modes. The modes have Bose–Einstein statistics, and the structure is frozen at every temperature. Anharmonicity, the long free paths of sound waves, any electrons' heat and a film's interfaces are left out.", "known_error": "It usually reads low, and it failed its check on changes. For about 35 chalcogenide glasses and films at room temperature, it gave a median of about 0.75 of the measured value, and 0.6 to 1.15 for eight in ten. Most bulk selenides read about 0.7, as did Ge₂Sb₂Te₅, the best-measured film, while one laboratory's films and two Te-rich glasses mostly read high. It followed the changes among bulk Ge–Ga–Se glasses, but among like tellurides it did worse than assuming none. Other temperatures are unchecked, and many such glasses soften or crystallise below 600 K.", "at_300_k_w_per_m_k": 0.141, "along_x_y_and_z_at_300_k_w_per_m_k": [0.112, 0.166, 0.143], "by_temperature_w_per_m_k": {"100 K": 0.128, "150 K": 0.135, "200 K": 0.138, "250 K": 0.14, "300 K": 0.141, "400 K": 0.141, "500 K": 0.142, "600 K": 0.142}}, "dielectric_response": {"method": "Perturbation theory in r²SCAN+rVV10 by our DFT code, on one shifted k-point, with the ions' part from the harmonic modes at Γ. One soft mode can dominate that part in a cell.", "known_error": "These weren't checked against measurements, and defect levels in a quenched cell's gap can inflate them. In 99 chalcogenide cells the electronic constant was a median 6% above that of a method in VASP, and the static one 9%.", "electronic_dielectric_constant": 8.43, "static_dielectric_constant": 12.5, "mean_born_charges_e": {"Ge": 2.41, "Se": -1.25, "Te": 0.1}}, "run_times": ["r²SCAN+rVV10 relaxation, perturbation theory with a field and Allen–Feldman sums in our DFT code (100 atoms): 1,319 s on 16 vCPUs (AMD EPYC)."]}